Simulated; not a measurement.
{"formula": "CaNiIn4", "space_group": "Cmcm", "property": "surface energy and work function", "of": {"face": "(1 0 0)", "termination": "CaNiIn4, with CaNiIn4 at 2.20 Å beneath it as cut"}, "method": {"name": "r²SCAN on a slab", "program": "dft", "known_error": "In our r²SCAN tests, work functions were 0.2 eV too low on average and up to 0.7 (37 faces of 16 crystals), and five elements' mean surface energies within 21% of measurement; compounds' are untested."}, "notes": ["The slab has no spin, so any moment that Ni would take up at the face is left out.", "The surface stress is rough: in our test on one face of a metal, it went from 0.8 to 1.9 N/m with the mesh and the thickness.", "The cut breaks 16.4 In–In (3.10 to 3.27 Å), 13.1 Ca–In (3.28 to 3.54 Å), 6.6 Ni–In (2.73 Å) and 3.3 Ca–Ni (3.32 Å) bonds per nm², for the two new faces together.", "The slab is bare and stoichiometric. A learned potential (PET-OMat) chose its cut and starting positions, from which r²SCAN relaxed it. A reconstruction may have been missed, and no other thickness was tried."], "values": {"surface_energy_J_per_m2": 0.86, "work_function_eV": 4.04, "tensile_surface_stress_averaged_over_directions_N_per_m": 1.3, "outer_atoms_move_out_from_slab_middle_A": {"In": {"least": 0.0, "greatest": 0.18}, "Ni": -0.18, "Ca": -0.06}}, "structure": {"cell": {"a": 4.402, "b": 16.668, "c": 7.317}, "sites": [["Ca", "4c", 0, 0.3755, 0.25], ["Ni", "4c", 0, 0.7264, 0.25], ["In", "4a", 0, 0, 0], ["In", "4c", 0, 0.5728, 0.25], ["In", "8f", 0, 0.188, 0.0484]], "relaxed_in": "r²SCAN", "starting_structure": "a measured one from the Crystallography Open Database", "slab": {"atoms": 60, "thickness_A": 11.0, "surface_cell": {"a": 7.32, "b": 16.67, "gamma": 90.0}}}, "ground_state": {"method": "r²SCAN", "program": "dft", "energy_above_hull_meV_per_atom": 14, "magnetic_order": "none"}, "run_times": {"this_property": ["The learned potential PET-OMat, first guess at the structure, which DFT may not use (12 atoms): 8 s on 4 vCPUs (AMD EPYC).", "The learned potential PET-OMat, screening and relaxations of candidate slabs, 3 runs (at most 112 atoms): from 36 s (1 face) to 5.1 min (14 faces) on 16 vCPUs (AMD EPYC), summing to 6.5 min.", "r²SCAN relaxation in a fixed cell (48 atoms, 20 k-points, cell with vacuum, 5 steps): 7 s on one H100 GPU.", "r²SCAN relaxation in a fixed cell, 3 runs (cell with vacuum): from 47 s (60 atoms, 15 k-points, 4 steps) to 58 s (48 atoms, 25 k-points, 6 steps) on 16 vCPUs, summing to 2.7 min.", "r²SCAN single point (48 atoms, 35 k-points, cell with vacuum): 5 s on one H100 GPU.", "r²SCAN single point, 5 runs: from 2.0 min (12 atoms, 960 k-points) to 4.6 min (24 atoms, 448 k-points) on 4 vCPUs (Intel Xeon), summing to 16 min.", "r²SCAN single point, 2 runs: 56 s (12 atoms, 832 k-points) and 91 s (24 atoms, 104 k-points, cell with vacuum) on 16 vCPUs (Intel Xeon).", "Together these used 4.2 vCPU-hours and 12 s of an H100.", "These runs were for 4 cuts of its faces together."]}}